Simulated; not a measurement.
{"formula": "HoAu2", "space_group": "I4/mmm", "property": "relaxed structure and ground state", "method": {"name": "B3LYP", "program": "our DFT code", "in_general": "The crystal is relaxed with density functional theory in our DFT code, a plane-wave PAW code, using B3LYP, a hybrid functional that was fitted to molecules, with a fifth of exact exchange, with spin. DFT starts from a learned potential's guess (PET-MAD or PET-OMat) where that lies near the starting structure, and from the starting structure too where the guess goes far. A few collinear magnetic orders are tried wherever a moment survives, and the relaxation keeps the starting symmetry unless such an order lowers it. All this is at 0 K, for perfectly ordered crystals, without zero-point energy, spin–orbit coupling, a Hubbard U or long-range dispersion forces. Here r²SCAN relaxes each crystal first and searches its magnetic orders. B3LYP then relaxes it again on a coarser k-mesh, and its energy is corrected to the usual mesh by the change that r²SCAN shows between the two. In HSE06, where we tested it, that leaves an error of about 2 meV per atom in an insulator, and up to 20 in a metal. Where both functionals give a crystal no moments and a gap of over 0.15 eV, and r²SCAN shows that the coarser mesh displaces its structure, that is corrected in the same way.", "caveats": ["Holding 4f in the core can leave false steps in formation energy against La and Lu, which keep it in the valence. We haven't measured them in B3LYP. A frozen 4f shell overstates the lanthanides' contraction. In our r²SCAN tests against measured cells, insulators' volumes were typically 2% too large with Pr or Nd and 1 to 2% too small with Dy to Tm, against 0.5% too large with Y, La or Lu.", "Our PAW files hold the 4f electrons of Ho in the core, as those of a trivalent ion, so its 4f moments and levels are left out unless a method treats that shell by name."]}, "notes": ["Ho is calculated as trivalent, with its 4f electrons held in the core, so their moment and levels are left out. Its PAW file is pslibrary's, regenerated by Quantum ESPRESSO 7.5's atomic code with an added f projector that was set by agreement with VASP.", "Holding 4f in the core can leave false steps in formation energy against La and Lu, which keep it in the valence. We haven't measured them in B3LYP. A frozen 4f shell overstates the lanthanides' contraction. In our r²SCAN tests against measured cells, insulators' volumes were typically 2% too large with Pr or Nd and 1 to 2% too small with Dy to Tm, against 0.5% too large with Y, La or Lu.", "B3LYP began from r²SCAN's result, and ran on a coarser k-mesh. Its energy is corrected to the usual mesh by the change that r²SCAN shows between the two, which in a metal leaves it uncertain by 5 to 20 meV per atom."], "values": {"volume_Å3_per_atom": 21.69, "density_g_per_cm3": 14.26, "formation_energy_eV_per_atom": -0.989, "band_gap_eV": 0.0, "magnetic_order_without_4f_moments": "none"}, "structure": {"cell": {"a": 3.784, "c": 9.089}, "sites": [["Ho", "2a", 0, 0, 0], ["Au", "4e", 0, 0, 0.3368]], "relaxed_in": "B3LYP", "starting_structure": "a measured one from the Crystallography Open Database", "before_relaxation": {"space_group": "I4/mmm", "cell": {"a": 3.677, "c": 8.94}, "sites": [["Ho", "2a", 0, 0, 0], ["Au", "4e", 0, 0, 0.333]]}}, "measured": ["Measured at an unlisted temperature: a = 3.677 Å and c = 8.940 Å (Atoji, The Journal of Chemical Physics, 1972; COD 1510419). The relaxed volume is 7.7% larger. In the measured cell, the relaxed fractional coordinates put every atom within 0.04 Å of its measured place."], "notes_on_the_results": {"notes": ["Relaxed HoAu₂: space group I4/mmm, 3 atoms in the primitive cell, 21.69 Å³ per atom, 14.26 g/cm³", "Neighbours: Ho has 10 Au at 3.06 Å. Au has 5 Au (1 at 2.97 and 4 at 3.11 Å) and 5 Ho at 3.06 Å. The shortest Ho–Ho distance is 3.78 Å.", "Formation energy: −0.989 eV per atom, from hcp Ho (space group P6_3/mmc, with weak antiferromagnetic 5d moments in B3LYP) and fcc Au (space group Fm-3m).", "Magnetism: no moments. Ho's 4f moment is left out, since its 4f electrons are held in the core. No lower state with moments came from a search in r²SCAN.", "r²SCAN had relaxed the crystal to 20.44 Å³ per atom.", "Band gap (B3LYP): none, so it is a metal."]}, "run_times": {"this_calculation": ["Our DFT code, r²SCAN single point, 6 runs (3 atoms): from 3 s (512 k-points, spin-polarised, light settings) to 8 s (3,888 k-points) on 4 vCPUs (AMD EPYC), summing to 28 s.", "Our DFT code, r²SCAN relaxation (3 atoms, 600 k-points, 6 steps): 6 s on 4 vCPUs (AMD EPYC).", "Our DFT code, r²SCAN relaxation (3 atoms, 3,888 k-points, 5 steps): 11 s on 16 vCPUs (Intel Xeon).", "Our DFT code, B3LYP relaxation (3 atoms, 432 k-points, 5 steps): 3.1 min on 16 vCPUs (Intel Xeon).", "Together these used 55 vCPU-minutes."]}}